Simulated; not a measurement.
{"step": "HCl* + O* → OH* + Cl*", "face": "Mo₅Si₃(110)", "about": "Part of a network of reactions for the thermal atomic layer deposition of Mo5Si3 on itself. The slab was cut from the crystal at rev-vdW-DF2's lattice (a = 9.661, c = 4.905 Å), and is 6.8 Å thick, with its lowest 39% of atoms held and Si outermost. In rev-vdW-DF2 it had the lowest surface energy of 18 endings of 3 low-index faces that aren't polar, each in its smallest cell, at chemical potentials midway between those of the film's equilibria with its two neighbouring solids. In rev-vdW-DF2's tests of this slab with Cl, CO and an adatom, a finer k-mesh than the energies' moved an energy of adsorption by up to 0.01 eV (0.7%), a wider cell (where the site was the same) by 0.010 eV (0.5%), and more held layers by 0.11 eV (5.8%), where the percentages are of those energies' mean size.", "method": "Plane-wave PAW DFT in our DFT code. rev-vdW-DF2 made the structures and vibrations, from starts that learned potentials proposed, and r²SCAN+rVV10, optB88-vdW and RPBE are single points on those structures. optB88-vdW is close kin to rev-vdW-DF2, so their agreement shows little, and RPBE has no dispersion, so it binds large fragments too weakly. A star marks what is adsorbed. Each fragment is alone in its cell on a clean face, where a film that grows is crowded and rough. Energies are electronic, with no zero-point energy unless they say so. The slab is Mo30Si24, with its lowest 21 atoms held, in a cell of 1.01 nm² by 22.5 Å, with a dipole correction. Its k-mesh is 2×2 shifted for structures and 3×3 for energies, which are extrapolated from a Gaussian smearing of 0.2 eV. Each energy had a search for lower electronic states. rev-vdW-DF2's also tested for a magnet, and the other methods have spin only where it found one. Wavenumbers are with the slab held still, so by the reduced mass the stretch of a bond to one of its atoms is too low, by up to about half where that atom is much the lighter. Reactants and products are each at their lowest found, and apart, from runs that aren't among those timed here. Atoms count as bonded within 1.22 times the sum of their covalent radii plus 0.1 Å, and hollows of different stacking aren't told apart.", "search": "The learned potential PET-MAD began 18 scans and 40 guesses with the bonds half made, and refined the lowest, which it also tried at 24 other places. Another learned potential climbed from 32 copies of the lowest tops. DFT tried 4 of the lowest paths, and a lower one may exist. Moves between sites and conformers are taken to be faster than the step. One calculator jumped between all these structures, which is the likely cause of any warning on its trajectory's energy.", "known_errors": ["Against 15 barriers of small molecules on Ru, Rh, Ir and NiAl, derived from measurements (three are those of functionals that match molecular beams, one of them RPBE), the mean absolute error was 0.41 eV (46% of the mean size) in rev-vdW-DF2, 0.50 (55%) in r²SCAN+rVV10, 0.35 (39%) in optB88-vdW and 0.16 (18%) in RPBE. On average rev-vdW-DF2 put the 7 from the gas 0.56 eV (77%) too low, the 5 splittings on the surface 0.29 eV (31%) too low and the 3 recombinations 0.28 eV (22%) too high. In rev-vdW-DF2, 29 differences between them of over 0.2 eV (0.87 on average) were 58% off, and 86% had the right sign. So rev-vdW-DF2 missed our pass mark (0.2 eV and 25%, with differences under 50% off and 85% right in sign). RPBE met it. Trends between faces are barely tested. No measured case had a halogen, a precursor or a large ligand, or was on Mo or a silicide.", "A random 162 steps were searched again on PET-MAD alone, about three times as hard and from another seed. In rev-vdW-DF2 its top was over 0.1 eV lower (about 14% of a typical barrier) in 24, and that much higher in 11. Only 10 of the lower ones were converged saddles that lead to the products, and those were at most 0.5 eV lower.", "As a test of the program alone, VASP made r²SCAN+rVV10 single points on the same structures for 1099 steps of smaller fragments without spin. Its barriers differed from our DFT code's by a mean 0.004 eV (0.6% of their mean size), and by at most 0.03."], "outcome": "The top is a saddle that was converged on DFT's forces, with a negative curvature along its mode. DFT relaxations from its two sides gave the structures before and after it. Those could stop at 0.05 eV/Å, so either may be a shelf and no true minimum.", "top_above_the_reactants_eV": {"rev-vdW-DF2": 0.09, "r²SCAN+rVV10": 0.11, "optB88-vdW": 0.12, "RPBE": 0.26, "range": "0.17 eV, 117% of their mean size (0.03 eV without RPBE)"}, "reaction_energy_eV": {"rev-vdW-DF2": -1.19, "r²SCAN+rVV10": -1.3, "optB88-vdW": -1.19, "RPBE": -1.01, "range": "0.29 eV, 25% of their mean size (0.11 eV without RPBE)", "signs": "agree"}, "rates": {"about": "By transition-state theory, at kT/h over the highest in free energy of the top and the two sides, with no tunnelling, diffusion or count of equivalent paths. Where two fragments meet, a constant is per site, and is to be multiplied by both coverages. The adsorbate's atoms vibrate harmonically on a rigid slab, with imaginary modes and those under 50 cm⁻¹ raised to that, which understates the entropy of what is loosely bound.", "°C": [200, 300, 400], "forward": {"rev-vdW-DF2_zero_point_change_to_the_top_eV": -0.03, "rev-vdW-DF2_prefactor_over_the_top_at_300_°C_per_s": "3.9e+11", "log10_rate_constant_per_s": {"rev-vdW-DF2": [11.0, 11.1, 11.2], "r²SCAN+rVV10": [10.9, 11.0, 11.0], "optB88-vdW": [10.7, 10.8, 10.9], "RPBE": [9.2, 9.6, 9.9], "range": [1.8, 1.5, 1.3], "range_without_RPBE": [0.3, 0.3, 0.3]}}, "backward": {"rev-vdW-DF2_zero_point_change_to_the_top_eV": -0.16, "rev-vdW-DF2_prefactor_over_the_top_at_300_°C_per_s": "9.7e+12", "log10_rate_constant_per_s": {"rev-vdW-DF2": [1.0, 3.2, 4.6], "r²SCAN+rVV10": [-0.3, 2.1, 3.7], "optB88-vdW": [0.8, 2.9, 4.4], "RPBE": [1.1, 3.2, 4.7], "range": [1.4, 1.1, 1.0], "range_without_RPBE": [1.3, 1.1, 0.9]}}}, "in_rev-vdW-DF2": {"apart": {"HCl*": "no bond to the slab", "O*": "O to 2 Mo and 1 Si", "Cl*": "Cl to 2 Mo", "OH*": "O to 2 Mo"}, "along_the_path": {"before": {"eV_against_the_top_on_the_structures_mesh": -0.16, "parting_Cl1–H2_Å": 1.32, "forming_H2–O3_Å": 1.78, "bonded": "O to 2 Mo and 1 Si"}, "top": {"eV_against_the_top_on_the_structures_mesh": 0.0, "parting_Cl1–H2_Å": 1.52, "forming_H2–O3_Å": 1.27, "bonded": "O to 2 Mo and 1 Si"}, "after": {"eV_against_the_top_on_the_structures_mesh": -0.46, "parting_Cl1–H2_Å": 2.98, "forming_H2–O3_Å": 0.98, "bonded": "Cl to 1 Si; O to 2 Mo and 1 Si"}}, "at_the_top": {"bonds_to_the_slab_Å": {"O3–Si(s)": [1.79], "O3–Mo(s)": [2.19, 2.22]}, "own_bonds_Å": {"Cl1–H2": 1.52}, "bader_charge_e": -1.39, "bader_charges_e": {"Cl1": -0.53, "H2": 0.49, "O3": -1.35}, "work_function_eV": {"clean": 4.92, "with_it": 5.32}, "d_band_centre_of_the_bonded_atoms_when_clean_eV": -0.32, "largest_move_of_a_slab_atom_Å": 0.13, "wavenumbers_cm-1": "552i 57 135 200 343 401 655 1001 1039", "structure_Å": "Cl1 0.00 0.00 2.32; H2 0.53 1.00 1.29; O3 0.84 1.62 0.24; Si(s) 1.90 0.70 -0.88; Mo(s) 0.96 3.49 -0.95; Mo(s) -0.95 1.46 -1.02"}}, "run_times": ["a search for a fragment's poses with the learned potential PET-MAD (56 atoms): 67 s on 16 vCPUs (AMD EPYC).", "a search for a step's saddles with the learned potential PET-MAD (57 atoms): 649 s on 16 vCPUs (Intel Xeon).", "rev-vdW-DF2 search for a saddle and its ends in our DFT code, with the learned potential PET-MAD choosing the steps, 2 runs (57 atoms): 299 to 728 s each on 16 vCPUs (AMD EPYC, Intel Xeon).", "rev-vdW-DF2 relaxation of a slab in our DFT code (54 atoms): 20 s on 16 vCPUs (AMD EPYC).", "rev-vdW-DF2 single point on a slab in our DFT code, with a search for lower electronic states, 3 runs (54 to 57 atoms): 14 to 304 s each on 16 vCPUs (AMD EPYC, Intel Xeon).", "r²SCAN+rVV10 single point on a slab in our DFT code, with a search for lower electronic states, 2 runs (54 to 57 atoms): 105 to 241 s each on 16 vCPUs (Intel Xeon).", "optB88-vdW single point on a slab in our DFT code, with a search for lower electronic states, 2 runs (54 to 57 atoms): 19 to 31 s each on 16 vCPUs (AMD EPYC).", "RPBE single point on a slab in our DFT code, with a search for lower electronic states, 2 runs (54 to 57 atoms): 16 to 55 s each on 16 vCPUs (AMD EPYC, Intel Xeon).", "searches for saddles and their ends with a learned potential, and not DFT (57 atoms): 24 s on one shared H100.", "rev-vdW-DF2 force constants of an adsorbate by finite differences in our DFT code (57 atoms): 289 s on 16 vCPUs (Intel Xeon)."]}